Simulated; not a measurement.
{"formula": "Zr2SeS3", "space_group": "Pmn2_1", "property": "spin–orbit splittings at the band edges", "method": {"name": "r²SCAN with spin–orbit coupling", "program": "dft", "known_error": "In our tests on 11 semiconductors with no atom heavier than tellurium, r²SCAN's split-off energies were typically 5% under the measured ones (in Carrier and Wei, arXiv:cond-mat/0403409), while its gaps are usually too narrow, and its spin splittings have had only one test against measurement (Sakano et al., arXiv:1205.3005)."}, "notes": ["The bands, and so the gap, were made self-consistent with spin–orbit coupling, with no atom moved.", "Coordinates of k are in the reciprocal axes of the conventional cell."], "caution": "Some of these results are doubtful; see the notes after them.", "values": {"r²SCAN_gap_without_the_coupling_eV": 1.11, "r²SCAN_gap_with_the_coupling_eV": 1.04, "valence_top_at": "near k = (0.01, 0, 0)", "conduction_bottom_at": "zone-boundary point k = (0.5, 0.5, 0)", "valence_spin_splitting_meV": 6, "valence_spin_splitting_coefficient_α_eV_Å": 0.25, "conduction_spin_splitting_meV": 0, "conduction_spin_splitting_coefficient_α_eV_Å": 0.1}, "structure": {"cell": {"a": 3.703, "b": 6.414, "c": 12.077}, "sites": [["Zr", "2a", 0, 0.0809, 0], ["Zr", "2a", 0, 0.4149, 0.4979], ["Se", "2a", 0, 0.7504, 0.3647], ["S", "2a", 0, 0.0827, 0.6166], ["S", "2a", 0, 0.4153, 0.1155], ["S", "2a", 0, 0.7496, 0.8797]], "relaxed_in": "r²SCAN+rVV10", "starting_structure": "a calculated one from the Open Quantum Materials Database"}, "ground_state": {"method": "r²SCAN+rVV10", "program": "dft", "energy_above_hull_meV_per_atom": 6, "magnetic_order": "none"}, "notes_on_the_results": {"notes": ["Without the coupling, the valence edge at Γ has three levels within 121 meV. With it, the second pair of levels there lies 79 meV lower than the first, and the third 181 meV lower. The closest fit to one threefold level has a split-off energy of 111 meV. That doesn't count as a value, since without the coupling another level lies only 41 meV beyond them, and may be among those pairs.", "Without the coupling, the conduction edge isn't a threefold level that lies clear of the other bands, so it gets no split-off energy.", "Spins at the valence edge: the band's two branches lie 6.1 meV apart. The edge lies 0.012 Å⁻¹ from Γ, where time reversal makes them meet, and under 1 meV higher than the band there. Near Γ they part by 2αk, with a linear coefficient α of 0.25 eV Å along [1 0 0], 0.06 along [0 1 0], and next to nothing at right angles to both. The spins keep mostly to one axis, along [0 1 0]. Their component along it makes up 99% of their squared length, with each direction of k weighted by its splitting squared. But the spin–orbit field that splits the branches keeps less to one axis than the spins do, since they follow it more fully along some axes than along others. The field's share, which is the largest α² over the sum of α² along α's three principal axes, is 94%, and counts as the overall share. Rashba's pattern makes up 62% of the spins' squared length, with the same weights.", "Spins at the conduction edge: the band's two branches lie within 1 meV of each other. Near the zone-boundary point k = (0.5, 0.5, 0) they part by 2αk, with a linear coefficient α of 0.10 eV Å along [1 0 0] and next to nothing across it. The spins keep mostly to one axis, along [0 1 0]. Their component along it makes up 100% of their squared length, with each direction of k weighted by its splitting squared. Rashba's pattern makes up 50% of the spins' squared length, with the same weights.", "The remaining notes are on the crystal's structure and ground state.", "At its size, the gap in r²SCAN+rVV10 is typically 20 to 40% too narrow, by our tests, and can be under half the real one."]}, "run_times": {"this_property": ["r²SCAN single point, 2 runs (12 atoms): 10 s (30 k-points) and 23 s (150 k-points) on 4 vCPUs (AMD EPYC).", "r²SCAN single point with band energies (12 atoms, 30 k-points, bands at 66 k-points): 11 s on 16 vCPUs (AMD EPYC).", "r²SCAN single point with band energies (12 atoms, 30 k-points, bands at 14 k-points): 15 s on 4 vCPUs (AMD EPYC).", "r²SCAN+SOC single point with band energies (12 atoms, 30 k-points, with a search for the band edges over many further k-points): 46 s on 16 vCPUs (AMD EPYC).", "Together these used 18 vCPU-minutes."]}}